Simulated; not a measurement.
{"formula": "CeIn3", "space_group": "Pm-3m", "property": "an error bar on a formation energy", "method": {"name": "BEEF-vdW's ensemble, starting from the crystal as relaxed in r²SCAN", "program": "VASP 6.6.1", "settings": {"compare": "elements"}, "run_in": "BEEF-vdW", "as_run": ["Energies in BEEF-vdW, by VASP. Each spread is one standard deviation over its ensemble of functionals, with the structures and densities held.", "The crystal was relaxed again in BEEF-vdW, from its ground state's magnetic order, and its volume grew by 4.7%."], "by_quantity": ["formation energy: BEEF-vdW, with its ensemble's spread"], "in_general": "The crystal, its elements and competing phases are relaxed in BEEF-vdW, a trained functional with an ensemble of variants (Wellendorff et al., 2012). Of our 124 nonmagnetic compounds, 65% had a measured enthalpy within one spread. BEEF-vdW's formation enthalpies were 0.18 eV per atom too shallow for insulators, 0.12 for carbides, nitrides and borides, and about right for intermetallics. The spread misses errors that all variants share, as in NiO. VASP gives the energies, their parts, forces and stresses, and ASE makes the ensemble's members from the parts. Our own scripts step the structures to their minima, take differences between phases, and work out the members' spread and shares."}, "notes": ["Energies in BEEF-vdW, by VASP. Each spread is one standard deviation over its ensemble of functionals, with the structures and densities held.", "It wasn't set against any competing phase.", "All the ensemble's functionals are GGAs, so its spread leaves out what a U or exact exchange would do to d or f electrons with moments. Our 124 test compounds had no moments."], "structure": {"cell": {"a": 4.697}, "sites": [["Ce", "1a", 0, 0, 0], ["In", "3c", 0, 0.5, 0.5]], "relaxed_in": "r²SCAN", "starting_structure": "a measured one from the Crystallography Open Database"}, "values": {"formation_energy_in_BEEF-vdW_in_eV_per_atom": -0.423, "spread_of_the_formation_energy_over_BEEF-vdW's_ensemble_in_eV_per_atom": 0.029}, "notes_on_the_results": {"notes": ["The crystal was relaxed again in BEEF-vdW, from its ground state's magnetic order, and its volume grew by 4.7%.", "Formation energy: −0.423 eV per atom, with a spread of 0.029, from fcc Ce (space group Fm-3m) and tetragonal In (space group I4/mmm)."], "on_the_method": {"uncertainty_of_the_calculation": {"formation energy": "0.03 eV per atom"}}}, "run_times": {"this_calculation": ["VASP, BEEF-vdW single point, 2 runs (8 atoms, spin-polarised): 85 s (24 k-points, light settings) and 6.5 min (216 k-points) on 16 vCPUs.", "The learned potential PET-OMat, finite-difference Hessian to precondition DFT's relaxation (8 atoms): 8 s on 4 vCPUs (AMD EPYC).", "VASP, BEEF-vdW relaxation (8 atoms, 175 k-points, spin-polarised, 4 steps): 7.9 min on 16 vCPUs (Intel Xeon).", "VASP, BEEF-vdW single point with its error ensemble, 3 runs: from 17 s (1 atom, 16×16×16 k-mesh) to 6.9 min (8 atoms, 216 k-points, spin-polarised) on 16 vCPUs, summing to 7.6 min.", "Together these used 6.3 vCPU-hours."]}}